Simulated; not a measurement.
{"formula": "Ba3Fe2NbO9", "space_group": "P-3m1", "property": "Bader charges", "method": {"name": "r²SCAN+U (U = 2.5 eV on Fe), with Bader's analysis of the density", "program": "our DFT code", "known_error": "In our tests on over 100 crystals, our DFT code's and VASP's mean charges of an element differed by 0.01 e in the median, and by about 0.3 e at most, in perchlorates, where our DFT code's match a calculation with all the electrons."}, "notes": ["Sites are numbered by element in the order of the structure's list, and are given only where an element's atoms differ by 0.05 e or more.", "A Bader charge is not an oxidation state: in a salt it's usually smaller, and in an alloy it also counts how the atoms share the space.", "Our own script averages the atoms' charges, and gives any maximum of the density on a bond between two like atoms of a non-metal or metalloid to those atoms.", "Electrons between the atoms, as in an electride, count as an atom's unless the density has a maximum there.", "The remaining notes are on the crystal's structure and ground state.", "r²SCAN+U can choose the wrong magnetic order, or give one to a crystal that really has none."], "caution": "The crystal's structure or ground state is in some doubt; see the notes after the results.", "structure": {"cell": {"a": 5.689, "c": 6.993}, "sites": [["Ba", "1a", 0, 0, 0], ["Ba", "2d", "1/3", "2/3", 0.3271], ["Fe", "2d", "1/3", "2/3", 0.8389], ["Nb", "1b", 0, 0, 0.5], ["O", "3e", 0.5, 0, 0], ["O", "6i", 0.1656, 0.8344, 0.665]], "relaxed_in": "r²SCAN+U (U = 2.5 eV on Fe)", "starting_structure": "a calculated one from the Alexandria database"}, "values": {"mean_charges_e": {"Ba": 1.58, "Fe": 1.94, "Nb": 2.79, "O": -1.27}, "charges_of_unlike_sites_e": {"O1": -1.23, "O2": -1.29}, "mean_basin_volumes_Å3": {"Ba": 20.5, "Fe": 7.4, "Nb": 8.8, "O": 12.3}}, "ground_state": {"method": "r²SCAN+U", "program": "our DFT code", "energy_above_hull_meV_per_atom": 24, "magnetic_order": "ferromagnetic", "kind_of_order_is_decided_in_this_method": false}, "notes_on_the_results": {"notes": ["The remaining notes are on the crystal's structure and ground state.", "The magnetic order is undecided, since the lowest states are too close to rank with confidence.", "The Fe ions lie on a symmetry axis and, by a rough count from the net moment, may have their d level partly filled, and no run started from a Jahn–Teller distortion that alternates from ion to ion. So r²SCAN+U could have missed a gap that needs such a distortion, or an order of the orbitals or charges.", "The crystal comes out as a metal with its U, which suits insulators: a U favours moments, and an order of charges or orbitals that would open a gap can be missed."]}, "run_times": {"this_property": ["Our DFT code, r²SCAN+U single point with Bader charges (15 atoms, 576 k-points, spin-polarised): 31 s on 16 vCPUs (AMD EPYC)."]}}